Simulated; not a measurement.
{"formula": "Sr3CaNi2W2O12", "space_group": "P1", "property": "dielectric response", "method": {"name": "r²SCAN+U (U = 2.4 eV on Ni and 3 eV on W) finite displacements for the vibrations and the Born charges, by forces and Berry phases, and HSE06 perturbation theory for the electronic permittivity, at 0 K, in its magnetic order", "program": "dft", "known_error": "In our tests of this method on magnetic insulators in which HSE06 gave a value, most of them with a U, the electronic permittivity was typically 5% from the measured one (12 crystals, whose mean errors reached 10%), and the static one typically 7% (15, many measured at room temperature, whose mean errors reached 21%)."}, "notes": ["Perturbation theory here doesn't take r²SCAN with spin, so the electronic permittivity is HSE06's, on the same structure.", "The indices and the reflectance, at normal incidence, hold well below the gap and above the vibrations, and the polarisability is by Clausius and Mossotti's relation. A single permittivity is a mean over directions, and the single index and the reflectance follow from the mean electronic permittivity. The principal indices are listed lowest first, and the birefringence is their spread.", "Tensors have x along a and y in the plane of a and b, and a Born tensor is that of the atom at its site's listed position, with a row for each direction of the field. An element's sites are numbered in the structure's order.", "The listed frequencies are harmonic, at Γ and transverse, with each degenerate set given once. Stability away from Γ wasn't calculated.", "The static permittivity is for a cell that keeps its shape, so it leaves out any part from a piezoelectric strain.", "The values leave out spin–orbit coupling.", "The remaining notes are on the crystal's structure and ground state.", "In our tests on oxides of divalent Mn or Ni, the gap in r²SCAN with a U was mostly too narrow, by up to 1.8 eV.", "r²SCAN+U can choose the wrong magnetic order, or give one to a crystal that really has none."], "values": {"static_permittivity": 19.3, "electronic_permittivity": 4.36, "ionic_permittivity": 14.9, "refractive_index": 2.09, "principal_refractive_indices": [2.085, 2.086, 2.093], "birefringence": 0.008, "reflectance_below_the_gap": 0.124, "electronic_polarisability_Å3_per_formula_unit": 30.6, "static_permittivity_tensor": [[18.3, -1.1, 0.2], [-1.1, 19.5, 0.4], [0.2, 0.4, 20.0]], "electronic_permittivity_tensor": [[4.37, 0.01, 0.01], [0.01, 4.36, 0.01], [0.01, 0.01, 4.35]], "born_charges_e": [{"site": "Sr1", "mean": 2.56, "tensor": [[2.58, -0.11, 0.09], [-0.11, 2.52, -0.04], [-0.05, -0.06, 2.57]]}, {"site": "Sr2", "mean": 2.54, "tensor": [[2.57, -0.08, 0.05], [-0.09, 2.51, -0.04], [-0.05, -0.07, 2.54]]}, {"site": "Sr3", "mean": 2.56, "tensor": [[2.6, 0.15, 0.07], [0.15, 2.55, 0.01], [-0.06, 0.07, 2.53]]}, {"site": "Ca", "mean": 2.53, "tensor": [[2.58, 0.15, 0.11], [0.17, 2.54, 0.05], [-0.09, 0.16, 2.48]]}, {"site": "Ni1", "mean": 2.56, "tensor": [[2.57, 0.11, -0.15], [-0.1, 2.55, 0.03], [0.16, -0.02, 2.56]]}, {"site": "Ni2", "mean": 2.56, "tensor": [[2.57, -0.12, -0.17], [0.08, 2.55, 0.02], [0.1, -0.07, 2.55]]}, {"site": "W1", "mean": 7.37, "tensor": [[7.4, 0.12, 0.14], [-0.03, 7.32, -0.07], [-0.08, 0.02, 7.38]]}, {"site": "W2", "mean": 7.38, "tensor": [[7.4, -0.15, 0.17], [0, 7.37, 0.08], [-0.06, 0.1, 7.37]]}, {"site": "O1", "mean": -2.51, "tensor": [[-1.8, 0, 0.36], [0.04, -1.66, -0.01], [0.39, 0, -4.07]]}, {"site": "O2", "mean": -2.51, "tensor": [[-2.66, -1.18, -0.17], [-1.2, -3.16, -0.24], [-0.17, -0.18, -1.72]]}, {"site": "O3", "mean": -2.5, "tensor": [[-3.16, -1.16, -0.15], [-1.17, -2.63, -0.14], [-0.15, -0.07, -1.71]]}, {"site": "O4", "mean": -2.5, "tensor": [[-3.19, 1.07, -0.28], [1.19, -2.59, 0.25], [-0.25, 0.16, -1.71]]}, {"site": "O5", "mean": -2.51, "tensor": [[-2.57, 1.2, -0.29], [1.14, -3.26, 0.35], [-0.21, 0.25, -1.7]]}, {"site": "O6", "mean": -2.51, "tensor": [[-1.8, -0.01, 0.34], [-0.04, -1.68, -0.16], [0.4, -0.15, -4.06]]}, {"site": "O7", "mean": -2.5, "tensor": [[-1.77, 0.02, 0.31], [-0.04, -1.66, -0.18], [0.37, -0.31, -4.07]]}, {"site": "O8", "mean": -2.52, "tensor": [[-2.63, 1.18, -0.22], [1.16, -3.18, 0.31], [-0.2, 0.27, -1.76]]}, {"site": "O9", "mean": -2.51, "tensor": [[-3.13, 1.13, -0.25], [1.19, -2.65, 0.21], [-0.26, 0.16, -1.75]]}, {"site": "O10", "mean": -2.49, "tensor": [[-3.18, -1.13, -0.16], [-1.22, -2.6, -0.18], [-0.16, -0.08, -1.7]]}, {"site": "O11", "mean": -2.5, "tensor": [[-2.58, -1.19, -0.19], [-1.18, -3.22, -0.26], [-0.18, -0.19, -1.71]]}, {"site": "O12", "mean": -2.49, "tensor": [[-1.79, 0.02, 0.4], [0.07, -1.64, 0], [0.55, 0, -4.04]]}], "infrared_active_frequencies_cm-1": [80, 84, 89, 97, 106, 125, 130, 136, 137, 144, 151, 152, 154, 157, 160, 166, 186, 193, 210, 221, 227, 237, 242, 244, 248, 252, 266, 271, 277, 288, 291, 306, 313, 317, 328, 335, 387, 393, 395, 412, 444, 451, 454, 463, 480, 591, 594, 599, 607, 610, 614, 616, 621, 628, 750, 824, 843], "permittivity_that_each_adds": [0.02, 0.23, 0.06, 0.15, 0.3, 0.09, 0.05, 0.69, 0.25, 0.04, 0.94, 0.17, 0.58, 0.15, 0.68, 0.6, 0.1, 0.13, 0.04, 0.03, 0.07, 0.69, 0.1, 0.74, 0.03, 0.53, 0.03, 0.06, 0.02, 0.39, 0.08, 0.9, 0.82, 0.93, 1.23, 1.47, 0.01, 0.01, 0.02, 0.01, 0.0, 0.0, 0.0, 0.01, 0.0, 0.0, 0.4, 0.01, 0.42, 0.05, 0.04, 0.09, 0.44, 0.01, 0.0, 0.0, 0.0], "other_optical_frequencies_cm-1": [], "highest_polar_longitudinal_frequency_cm-1": 843}, "structure": {"cell": {"a": 5.553, "b": 5.56, "c": 7.855, "alpha": 90.08, "beta": 90.03, "gamma": 90}, "sites": [["Sr", "1a", 0, 0, 0], ["Sr", "1a", 0.009, 0.0439, 0.5013], ["Sr", "1a", 0.5072, 0.5047, 0.0009], ["Ca", "1a", 0.5015, 0.5581, 0.4992], ["Ni", "1a", 0.0055, 0.5227, 0.7491], ["Ni", "1a", 0.5053, 0.0252, 0.2519], ["W", "1a", 0.0039, 0.523, 0.2538], ["W", "1a", 0.5072, 0.0241, 0.748], ["O", "1a", 0.0574, 0.5174, 0.0118], ["O", "1a", 0.2194, 0.7913, 0.2767], ["O", "1a", 0.2373, 0.81, 0.7276], ["O", "1a", 0.2786, 0.3185, 0.2933], ["O", "1a", 0.3039, 0.2991, 0.7086], ["O", "1a", 0.4516, 0.0422, 0.9896], ["O", "1a", 0.5579, 0.9927, 0.5085], ["O", "1a", 0.7178, 0.7543, 0.7816], ["O", "1a", 0.7388, 0.7382, 0.2201], ["O", "1a", 0.7782, 0.233, 0.7716], ["O", "1a", 0.7967, 0.2511, 0.2277], ["O", "1a", 0.9328, 0.5263, 0.4924]], "relaxed_in": "r²SCAN+U (U = 2.4 eV on Ni and 3 eV on W)", "starting_structure": "a calculated one from the Materials Project"}, "ground_state": {"method": "r²SCAN+U", "program": "dft", "energy_above_hull_meV_per_atom": 10, "magnetic_order": "antiferromagnetic"}, "notes_on_the_results": {"notes": ["Of the 14.9 that the ions add to the mean permittivity, 1.47 comes from the vibration at 335 cm⁻¹ (kinetic energy 81% O and 16% W) and 1.23 from that at 328 cm⁻¹ (81% O and 16% W). The lowest vibration that adds 0.1 or more is at 84 cm⁻¹ (41% W, 32% Sr, 14% O and 11% Ca), and adds 0.23. The polar vibrations' mean frequency, weighted by what each adds and taken over inverse squares, is 199 cm⁻¹.", "The lowest optical vibration's kinetic energy is 46% O and 44% Sr, and the highest one's 100% O.", "For comparison, the crystal was relaxed again and calculated wholly in PBEsol, with a U of 6.2 eV on Ni and 6.2 eV on W. Its volume there is 0.8% smaller. Its gap on the k-mesh is then 3.46 eV. That gives a mean electronic permittivity of 4.84 and a static one of 20.1, with the lowest vibration at 82 cm⁻¹. That relaxation, and any run in PBEsol with phonons or Berry phases, count in this record's times, but not in its values."]}, "run_times": {"this_property": ["r²SCAN+U finite-difference Γ-point phonons with their ground state (40 atoms, 16 k-points, spin-polarised): 1.9 h on 16 vCPUs (Intel Xeon).", "r²SCAN+U single point with Berry-phase polarisation, 121 runs (40 atoms, 36 k-points, spin-polarised): 31 s to 2.5 min each on 16 vCPUs, summing to 2.4 h.", "HSE06 single point (40 atoms, 8 k-points, spin-polarised): 4.2 min on 16 vCPUs (Intel Xeon).", "HSE06 DFPT permittivity and Born charges with their ground state (40 atoms, 8 k-points, further k-points of its own for the field's response, spin-polarised): 31 min on 32 vCPUs (Intel Xeon).", "PBEsol+U single point, 2 runs (40 atoms, spin-polarised): 40 s (16 k-points) and 2.7 min (84 k-points) on 16 vCPUs (Intel Xeon).", "PBEsol+U relaxation (40 atoms, 16 k-points, spin-polarised, 5 steps): 23 s on 16 vCPUs (AMD EPYC).", "PBEsol+U single point with band energies, 3 runs (40 atoms, 84 k-points, spin-polarised): from 85 s (bands at 15 k-points) to 5.5 min (bands at 91 k-points) on 16 vCPUs, summing to 11 min.", "PBEsol+U DFPT Γ-point phonons, permittivity and Born charges with their ground state (40 atoms, 16 k-points, further k-points of its own for the field's response, spin-polarised): 16 min on 16 vCPUs (Intel Xeon).", "Together these used 94 vCPU-hours."]}}